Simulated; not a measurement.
{"formula": "Ca4FeGa3O10", "space_group": "P2_1/c", "property": "magnetic ordering temperature, exchange couplings and magnons", "method": {"name": "r²SCAN linear response, with a classical Monte Carlo", "program": "The DFT code and UppASD 6.0.2"}, "notes": ["The spins are turned slightly, with all the electrons free to relax, and the energy is mapped on E = −Σ J e·e over pairs of unit vectors, so a positive J favours parallel spins.", "The magnons are from linear spin-wave theory without anisotropy.", "The response leaves out the U with which the crystal was relaxed.", "The Curie–Weiss temperature is much rougher than an ordering temperature, and can have the wrong sign where couplings compete.", "A coupling's neighbours are the number of such pairs that an atom of its first site has, on average.", "With the same couplings, quantum spins S would have mean-field and Curie–Weiss temperatures (S + 1)/S times as large as these classical ones.", "An element's sites are numbered as they come in the structure.", "The remaining notes are on the crystal's structure and ground state.", "In our tests on oxides, the gap in r²SCAN with a U missed measured ones by 0.5 eV on average, and was about as often too wide as too narrow.", "r²SCAN+U can choose the wrong magnetic order, or give one to a crystal that really has none."], "caution": "Some of these results are doubtful; see the notes after them.", "values": {"neel_temperature_K": 51, "mean_field_temperature_K": 114, "curie_weiss_temperature_K": -108, "model_keeps_the_order": true, "magnon_bandwidth_meV": 12, "fastest_magnon_speed_km_per_s": 7.2, "slowest_magnon_speed_km_per_s": 0.17, "mean_spins_with_what_they_induce_μB": {"Fe": 4.97}, "chief_couplings": [{"pair": "Fe–Fe", "distance_Å": 5.38, "neighbours": 2, "spins": "opposed", "J_meV": -7.37}, {"pair": "Fe–Fe", "distance_Å": 5.6, "neighbours": 2, "spins": "opposed", "J_meV": -6.56}, {"pair": "Fe–Fe", "distance_Å": 7.77, "neighbours": 4, "spins": "parallel", "J_meV": 0.37}, {"pair": "Fe–Fe", "distance_Å": 8.27, "neighbours": 8, "spins": "half opposed", "J_meV": -0.21}]}, "structure": {"cell": {"a": 5.596, "b": 5.384, "c": 15.632, "beta": 110.94}, "sites": [["Ca", "4e", 0.0823, 0.0198, 0.6082], ["Ca", "4e", 0.3664, 0.0199, 0.892], ["Fe", "2a", 0, 0, 0], ["Ga", "2d", 0.5, 0, 0.5], ["Ga", "4e", 0.3192, 0.5487, 0.7505], ["O", "4e", 0.0678, 0.0306, 0.1426], ["O", "4e", 0.2542, 0.7351, 0.0157], ["O", "4e", 0.2841, 0.0302, 0.3585], ["O", "4e", 0.2831, 0.2391, 0.0161], ["O", "4e", 0.3779, 0.6042, 0.25]], "relaxed_in": "r²SCAN+U (U = 2.5 eV on Fe)", "starting_structure": "a calculated one from the Materials Project"}, "ground_state": {"method": "r²SCAN+U", "program": "dft", "energy_above_hull_meV_per_atom": 8, "magnetic_order": "antiferromagnetic"}, "notes_on_the_results": {"notes": ["In this calculation it is an insulator. The moments on O2 (0.13 μB) and O4 (0.12 μB) count as induced, and not as spins. Induced moments are by Hirshfeld's partitioning.", "All of one atom's couplings add up to: Fe +29.4 meV. In such a sum each counts as positive where it favours this order. The model fades them out between 7 and 14 Å, and each sum is of the faded ones, though the chief couplings are given whole. In the model, parallel spins lie 29 meV per spin above this order, with the structure held.", "This order isn't quite stable in the model, but cooling it in UppASD finds nothing that is lower by a thousandth of its energy.", "In one direction its order has next to no stiffness, since its layers or chains are hardly coupled or since couplings cancel, and a lone layer or chain of such spins never quite orders. So the Monte Carlo's figure is only an estimate: the temperature at which the order spreads across the finite sample that was simulated, or across one of its layers. Whether and where the real crystal orders would depend on its anisotropy and on quantum fluctuations, which are left out.", "The response is on a k-mesh of 30 points, with a smearing of 0.05 eV.", "For Cr, Mn, Fe and Ni, r²SCAN's couplings are usually too strong (judging by Alaei et al., arXiv:2504.15764). Classical spins order too low, which partly hides that in the temperature."]}, "run_times": {"this_property": ["r²SCAN single point (72 atoms, 16 k-points, spin-polarised, light settings): 21 s on 16 vCPUs (AMD EPYC).", "r²SCAN single point with exchange couplings (72 atoms, 30 k-points, spin-polarised): 7.2 min on 16 vCPUs (Intel Xeon).", "UppASD, classical Heisenberg Monte Carlo temperature scan with the model's ground state and spin waves (4 spins and 104 couplings per cell, supercells of some thousands of spins): 2.3 min on 2 vCPUs (AMD EPYC).", "Together these used 2.1 vCPU-hours."]}}